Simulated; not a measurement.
{"formula": "CsInSb", "space_group": "C2/m", "property": "spin–orbit splittings at the band edges", "method": {"name": "r²SCAN with spin–orbit coupling", "program": "dft", "known_error": "In our tests on 11 semiconductors with no atom heavier than tellurium, r²SCAN's split-off energies were typically 5% under the measured ones (in Carrier and Wei, arXiv:cond-mat/0403409), while its gaps are usually too narrow, and its spin splittings have had only one test against measurement (Sakano et al., arXiv:1205.3005)."}, "notes": ["The bands, and so the gap, were made self-consistent with spin–orbit coupling, with no atom moved.", "The crystal has an inversion, which with time reversal keeps every level twofold, so no band's spins are split.", "Coordinates of k are in the reciprocal axes of the conventional cell."], "caution": "The crystal's structure or ground state is in some doubt; see the notes after the results.", "values": {"r²SCAN_gap_without_the_coupling_eV": 0.43, "r²SCAN_gap_with_the_coupling_eV": 0.37, "valence_top_at": "zone-boundary point k = (1, 0, −0.5)", "conduction_bottom_at": "near k = (0.65, 0, −0.19)", "valence_spin_splitting_meV": 0, "valence_spin_splitting_coefficient_α_eV_Å": 0, "conduction_spin_splitting_meV": 0, "conduction_spin_splitting_coefficient_α_eV_Å": 0}, "structure": {"cell": {"a": 12.305, "b": 4.667, "c": 9.224, "beta": 122.09}, "sites": [["Cs", "4i", 0.0683, 0, 0.3566], ["In", "4i", 0.3635, 0, 0.9588], ["Sb", "4i", 0.2947, 0, 0.2214]], "relaxed_in": "r²SCAN+rVV10", "starting_structure": "a guess, made by putting other elements into another crystal's structure, and relaxing or resizing it with learned potentials"}, "ground_state": {"method": "r²SCAN+rVV10", "program": "dft", "energy_above_hull_meV_per_atom": 0, "magnetic_order": "none"}, "notes_on_the_results": {"notes": ["Without the coupling, neither edge is a threefold level that lies clear of the other bands, so no split-off energy is given.", "The remaining notes are on the crystal's structure and ground state.", "Learned potentials relaxed some other structures of this formula and put them higher, and DFT didn't calculate them, so one may still be lower.", "In r²SCAN+rVV10, a gap as narrow as this crystal's is often half the real one, or less."]}, "run_times": {"this_property": ["r²SCAN single point, 2 runs (6 atoms): 13 s (48 k-points) and 48 s (180 k-points) on 4 vCPUs (Intel Xeon).", "r²SCAN single point with band energies (6 atoms, 108 k-points, bands at 180 k-points): 9 s on 16 vCPUs (AMD EPYC).", "r²SCAN single point with band energies, 2 runs (6 atoms, 108 k-points): 11 s (bands at 25 k-points) and 12 s (bands at 37 k-points) on 4 vCPUs (Intel Xeon).", "r²SCAN+SOC single point with band energies (6 atoms, 72 k-points, with a search for the band edges over many further k-points): 9 s on 16 vCPUs (AMD EPYC).", "Together these used 10 vCPU-minutes."]}}